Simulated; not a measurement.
{"compound": "Y(bipy)(hfac)3", "formula": "C25H11F18N2O6Y", "g_per_mol": 866.2, "ligands_with_charges_guessed_from_their_bond_lengths": {"bipy": "c1ccnc(c1)-c1ccccn1, bound by 2 N in the start", "hfac": "FC(F)(F)C(=O)C=C([O-])C(F)(F)F, bound by 2 O in the start"}, "crystal": "This packing is hypothetical. The start is the measured structure of Dy(bipy)(hfac)3 (at 113 K, Ya-Li Wang et al., 2013, doi:10.1021/ic400006n; COD 4335317), with its Dy replaced by Y. A real crystal of the compound, if there is one, may pack or join in another way, which would probably make it less volatile. Some of its sites were disordered, and only one of each was kept. As it's used here, it's in P2_1/c and is made of molecules, with 8 C25H11F18N2O6Y in a primitive cell.", "method": "Plane-wave PAW DFT in VASP 6.6.1, at 520 eV, without spin–orbit coupling. rev-vdW-DF2 relaxed the crystal, with its cell and in its starting symmetry unless a mode at Γ proved clearly unstable, and the free molecule. r²SCAN-D4, r²SCAN+rVV10 and, in all but the dearest crystals, PBE0-D4 are single points on those structures. The compound is taken to stay this crystal and to evaporate whole: melting, other crystal forms, the loss of a ligand and decomposition weren't calculated, so a value doesn't show that it can be sublimed. Each molecule is in a cube that keeps it over 9 Å from its images, with a dipole correction. The crystal's k-mesh is 1×1×1 for its energies, in a primitive cell of 15.6×18.7×21.6 Å, and repeats over at least 10.5 Å for its relaxation. This crystal has no PBE0-D4, as it would probably have taken over 10 hours on the one machine of 32 CPUs that a run has. No larger or smaller molecule was tried in the vapour. Its vibrations weren't calculated, so it has no vapour pressure, and the crystal's stability is untested.", "known_errors": ["In a check against measurements, rev-vdW-DF2 met our marks for enthalpies and temperatures, but missed our mark for changes between like compounds. They're mostly halides, carbonyls, cyclopentadienyls and β-diketonates, with no amide or alkoxide. Some vibrations, single points and gases' shapes were redone after its first scores.", "On 69 measured crystals the enthalpy's mean error was 13% in rev-vdW-DF2, 13% in r²SCAN-D4, 19% in r²SCAN+rVV10 and 11% in PBE0-D4, with biases of +8%, +3%, +17% and +3%. Part of that is the measurements', as two of one compound differ by 13% on average, in the 39 that have several. In rev-vdW-DF2 the change between 92 like pairs was off by 14 kJ/mol (81% of its mean size), with the right sign in 40 of the 53 changes of 10 kJ/mol or more.", "On 29, the kelvins at which a measured pressure is reached were off by 8%, 12%, 8% and 12%, in that order of methods, and the pressures by a mean 1.0, 1.6, 1.0 and 1.7 powers of ten. For the 16 metal-organics, hypothetical packings included, log10 of the calculated pressure over the measured one averaged +1.2, +1.9, +0.1 and +2.4, and 9 M(acac)3's entropies of sublimation were 12 to 20% too high, which r²SCAN+rVV10's high enthalpies offset.", "Hypothetical packings were off by 24% in 25 enthalpies and 15% in 6 temperatures, in rev-vdW-DF2. The worst temperature, ZrBr4's, was off by -44%.", "A second DFT program, our DFT code, repeated 44 early crystals' static energies on the same structures. It differed by a mean 1.5% in r²SCAN+rVV10, but was always lower in rev-vdW-DF2: by 4 to 7% for compounds with carbon, and by up to 18% for halides.", "In small crystals, 680 eV (six tested) or finer grids (five) moved the static energies by 0.6% at most. Another 3 Å on the least vacuum and the mesh's least repeat (eleven) moved them by up to 0.3%, or 2% in SbI3. A larger cell for the vibrations moved six crystals' entropies by up to 1.6%, and their lowest optical modes by up to 7%, but in 39 whose first cell had forces of over 0.04 eV/Å it moved the entropy by up to 6%, and in 17 of those a low mode by 10 to 58%. ", "For a random 30 early molecules of over 35 atoms, a longer search of the gas's shapes, from another seed, gained at most 0.6 kJ/mol (0.3% of the static energy). "], "spin": {"net_unpaired_electrons": "0", "about": "No other spin of the crystal's own molecule was calculated."}, "sublimation": [{"change": "Y(bipy)(hfac)3, crystal → Y(bipy)(hfac)3, gas", "static_energy_kJ_per_mol": {"rev-vdW-DF2": 165.2, "r²SCAN-D4": 160.7, "r²SCAN+rVV10": 196.3, "range": "35.6 kJ/mol, 20% of their mean size"}, "enthalpy_at_298_K_kJ_per_mol_guessed_as_2RT_less": {"rev-vdW-DF2": 160.2, "r²SCAN-D4": 155.7, "r²SCAN+rVV10": 191.3, "range": "35.6 kJ/mol, 21% of their mean size"}}], "parts_of_the_first_static_energy_kJ_per_mol": {"parting_the_rigid_molecules_in_rev-vdW-DF2": 180.7, "their_relaxing_in_the_gas_in_rev-vdW-DF2": -15.5, "the_D4_term_of_r²SCAN-D4": 104.1}, "in_rev-vdW-DF2": {"mean_bonds_Å": {"relaxed_crystal": {"Y–O": 2.34, "Y–N": 2.503}, "gas": {"Y–O": 2.323, "Y–N": 2.518}}, "crystal": {"density_g_per_cm3": 1.926, "short_contacts_between_molecules_Å": {"F···H": 2.26, "F···C": 2.98, "F···F": 2.69, "Y···C": 4.38}, "space_group": "P2_1/c", "hall_symbol": "-P 2ybc", "cell_Å_and_degrees": [21.611, 18.723, 15.607, 90.0, 108.869, 90.0], "fractional_sites": "Y 0.4930 0.2214 0.7263; Y 0.0009 0.5242 0.7435; F 0.3763 0.9911 0.6788; F 0.3461 0.0206 0.5347; F 0.2756 0.0262 0.6092; F 0.3018 0.3453 0.7162; F 0.2512 0.3228 0.5723; F 0.2276 0.2605 0.6776; F 0.5916 0.9946 0.8595; F 0.6859 0.0357 0.9470; F 0.6715 0.0124 0.8037; F 0.7706 0.2644 0.8783; F 0.7023 0.3548 0.8475; F 0.7173 0.2922 0.7366; F 0.6450 0.1825 0.4904; F 0.6674 0.1300 0.6232; F 0.5836 0.0945 0.5087; F 0.5732 0.4202 0.5061; F 0.6091 0.4268 0.6548; F 0.5065 0.4507 0.5804; F 0.2193 0.7029 0.9283; F 0.1203 0.7297 0.9281; F 0.1453 0.7388 0.8028; F 0.2271 0.4002 0.9100; F 0.1956 0.4009 0.7614; F 0.2727 0.4743 0.8389; F 0.1089 0.6382 0.5224; F 0.1809 0.6152 0.6554; F 0.1763 0.5477 0.5385; F 0.0248 0.3333 0.4799; F 0.0067 0.2967 0.6036; F 0.1072 0.3154 0.6041; F 0.7877 0.7250 0.6294; F 0.8683 0.7403 0.5743; F 0.8854 0.7539 0.7201; F 0.7831 0.4000 0.6211; F 0.7230 0.4896 0.6399; F 0.7930 0.4380 0.7582; O 0.4229 0.1250 0.6589; O 0.3866 0.2663 0.6660; O 0.5572 0.1265 0.8036; O 0.5985 0.2660 0.7850; O 0.5397 0.1753 0.6222; O 0.5008 0.3163 0.6334; O 0.0698 0.6135 0.8278; O 0.1038 0.4722 0.8071; O 0.0585 0.5681 0.6502; O 0.0033 0.4326 0.6444; O 0.9340 0.6234 0.6819; O 0.8935 0.4824 0.6840; N 0.4440 0.1913 0.8470; N 0.4816 0.3244 0.8227; N 0.9548 0.5540 0.8666; N 0.9846 0.4201 0.8347; C 0.3696 0.1589 0.9583; C 0.4375 0.4460 0.8885; C 0.3940 0.1045 0.9174; C 0.4807 0.4521 0.8394; C 0.3835 0.2296 0.9436; C 0.4178 0.3783 0.9061; C 0.3149 0.1659 0.6438; C 0.6683 0.1669 0.8458; C 0.5776 0.2777 0.5617; C 0.4309 0.1231 0.8623; C 0.5015 0.3898 0.8081; C 0.4215 0.2446 0.8880; C 0.4405 0.3181 0.8723; C 0.3621 0.1151 0.6421; C 0.3315 0.2384 0.6563; C 0.6183 0.1165 0.8351; C 0.6544 0.2378 0.8182; C 0.5737 0.2049 0.5796; C 0.5416 0.3279 0.5925; C 0.3393 0.0376 0.6163; C 0.2773 0.2921 0.6561; C 0.6414 0.0389 0.8619; C 0.7120 0.2879 0.8215; C 0.6177 0.1531 0.5491; C 0.5568 0.4071 0.5820; C 0.8829 0.5887 0.9800; C 0.9340 0.2995 0.8932; C 0.9093 0.6423 0.9406; C 0.9769 0.2924 0.8437; C 0.8935 0.5176 0.9628; C 0.9180 0.3677 0.9147; C 0.1788 0.5695 0.8561; C 0.0842 0.4655 0.5769; C 0.8239 0.5846 0.6583; C 0.9452 0.6226 0.8848; C 0.0008 0.3541 0.8157; C 0.9299 0.5014 0.9055; C 0.9443 0.4274 0.8849; C 0.1313 0.6216 0.8526; C 0.1609 0.4985 0.8320; C 0.0893 0.5370 0.6044; C 0.0418 0.4186 0.6006; C 0.8731 0.6346 0.6632; C 0.8385 0.5114 0.6701; C 0.1548 0.6989 0.8790; C 0.2150 0.4437 0.8352; C 0.1391 0.5845 0.5792; C 0.0443 0.3402 0.5717; C 0.8528 0.7138 0.6463; C 0.7834 0.4591 0.6708; H 0.3411 0.1465 0.0028; H 0.4194 0.4933 0.9134; H 0.3851 0.0486 0.9285; H 0.4982 0.5041 0.8253; H 0.3656 0.2726 0.9763; H 0.3843 0.3731 0.9450; H 0.2647 0.1492 0.6327; H 0.7190 0.1497 0.8737; H 0.6104 0.2957 0.5260; H 0.4515 0.0823 0.8295; H 0.5355 0.3919 0.7695; H 0.8549 0.6022 0.0247; H 0.9131 0.2527 0.9152; H 0.9024 0.6985 0.9530; H 0.9913 0.2400 0.8260; H 0.8737 0.4751 0.9940; H 0.8843 0.3740 0.9533; H 0.2301 0.5846 0.8771; H 0.1149 0.4453 0.5392; H 0.7737 0.6026 0.6440; H 0.9674 0.6627 0.8531; H 0.0338 0.3512 0.7759"}, "gas": {"Y(bipy)(hfac)3": {"search": "The learned potential OrbMol-v2 relaxed 16 shaken starts, with any groups turned, and no other isomer tried. DFT relaxed the shape that it has in the crystal's start, and the potential's lowest. The second ended lower, by 0.4 kJ/mol.", "ligand_atoms_at_bonding_distance": "Y has 2 N and 6 O", "dipole_D": 10.59, "structure_Å": "Y 0.035 -0.019 0.182; F -4.898 -1.085 0.146; F -5.088 -1.570 2.279; F -3.896 -2.864 0.965; F -0.357 0.727 5.003; F -1.312 2.594 4.341; F -2.526 0.999 5.237; F 0.352 -4.754 -1.496; F 0.748 -4.253 -3.599; F -1.200 -3.771 -2.703; F 2.924 1.350 -3.502; F 3.609 -0.594 -4.263; F 4.427 0.200 -2.385; F -0.735 0.199 -4.659; F -2.713 0.878 -3.977; F -1.314 2.307 -4.880; F 0.974 5.171 -1.994; F 2.232 4.254 -0.442; F 0.256 5.061 0.079; O -2.154 -0.707 0.498; O -0.697 0.913 2.213; O 0.111 -2.051 -0.911; O 1.863 0.082 -1.262; O -0.944 0.503 -1.860; O 0.347 2.247 -0.109; N 0.378 -1.788 1.953; N 2.042 0.286 1.658; C 0.346 -3.447 4.185; C 3.897 1.069 3.577; C -0.481 -3.716 3.098; C 3.825 1.733 2.356; C 1.205 -2.353 4.130; C 3.042 -0.003 3.816; C -2.771 -0.152 2.742; C 1.618 -1.776 -2.748; C -0.205 2.715 -2.391; C -0.433 -2.857 2.002; C 2.878 1.309 1.426; C 1.209 -1.538 2.992; C 2.123 -0.382 2.832; C -2.949 -0.742 1.482; C -1.643 0.639 3.003; C 0.643 -2.440 -1.990; C 2.169 -0.568 -2.305; C -0.817 1.479 -2.653; C 0.319 3.002 -1.127; C -4.228 -1.564 1.222; C -1.476 1.251 4.409; C 0.137 -3.816 -2.464; C 3.292 0.091 -3.132; C -1.404 1.225 -4.057; C 0.944 4.389 -0.882; H 0.331 -4.087 5.069; H 4.614 1.379 4.339; H -1.160 -4.569 3.090; H 4.480 2.572 2.120; H 1.864 -2.141 4.970; H 3.093 -0.533 4.766; H -3.529 -0.282 3.509; H 1.981 -2.228 -3.667; H -0.160 3.466 -3.174; H -1.059 -3.022 1.123; H 2.774 1.804 0.461"}}}, "run_times": ["r²SCAN single point on a molecule, to choose its spin, in VASP (63 atoms): 156 s on 16 vCPUs (AMD EPYC).", "rev-vdW-DF2 relaxation of a crystal and its cell in VASP, 5 runs (504 atoms): 8,249 to 23,548 s each on 32 vCPUs (AMD EPYC).", "single points on a crystal, up to r²SCAN+rVV10, in VASP (504 atoms): 6,082 s on 32 vCPUs (AMD EPYC).", "rev-vdW-DF2 single point on a molecule in its crystal's shape, in VASP, 2 runs (63 atoms): 325 to 504 s each on 16 vCPUs (AMD EPYC).", "a search of a molecule's shapes, with the learned potential OrbMol-v2 (63 atoms): 166 s on 8 vCPUs (AMD EPYC).", "rev-vdW-DF2 relaxation of a molecule in VASP, 2 runs (63 atoms): 5,599 to 6,817 s each on 16 vCPUs (AMD EPYC, Intel Xeon).", "single points on a molecule, up to r²SCAN+rVV10, in VASP (63 atoms): 1,412 s on 16 vCPUs (AMD EPYC).", "single points on a molecule, up to PBE0, in VASP (63 atoms): 3,289 s on 16 vCPUs (Intel Xeon)."]}